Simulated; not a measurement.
{"formula": "YB2", "space_group": "P6/mmm", "property": "relaxed structure and ground state", "method": {"name": "HSEsol", "program": "dft", "in_general": "The crystal is relaxed with density functional theory in a plane-wave PAW code, using HSEsol, a hybrid of PBEsol with a quarter of exact exchange at short range, with spin. DFT starts from a learned potential's guess (PET-MAD or PET-OMat) where that lies near the starting structure, and from the starting structure too where the guess goes far. A few collinear magnetic orders are tried wherever a moment survives, and the relaxation keeps the starting symmetry unless such an order lowers it. All this is at 0 K, for perfectly ordered crystals, without zero-point energy, spin–orbit coupling, a Hubbard U or long-range dispersion forces. Here r²SCAN relaxes each crystal first and searches its magnetic orders. HSEsol then relaxes it again on a coarser k-mesh, and its energy is corrected to the usual mesh by the change that r²SCAN shows between the two. In HSE06, where we tested it, that leaves an error of about 2 meV per atom in an insulator, and up to 20 in a metal. Where both functionals give a crystal no moments and a gap of over 0.15 eV, and r²SCAN shows that the coarser mesh displaces its structure, that is corrected in the same way.", "caveats": ["HSEsol keeps HSE06's screening length, which HSE06's authors chose partly by its agreement with 13 solids' measured band gaps."]}, "notes": ["HSEsol began from r²SCAN's result, and ran on a coarser k-mesh. Its energy is corrected to the usual mesh by the change that r²SCAN shows between the two, which in a metal leaves it uncertain by 5 to 20 meV per atom."], "structure": {"cell": {"a": 3.274, "c": 3.824}, "sites": [["Y", "1a", 0, 0, 0], ["B", "2d", "1/3", "2/3", 0.5]], "relaxed_in": "HSEsol", "starting_structure": "a measured one from the Crystallography Open Database", "before_relaxation": {"space_group": "P6/mmm", "cell": {"a": 3.304, "c": 3.846}, "sites": [["Y", "1a", 0, 0, 0], ["B", "2d", "1/3", "2/3", 0.5]]}}, "values": {"volume_Å3_per_atom": 11.83, "density_g_per_cm3": 5.17, "formation_energy_eV_per_atom": -0.65, "band_gap_eV": 0.0, "magnetic_order": "none"}, "measured": ["Measured at an unlisted temperature: a = 3.304 Å and c = 3.846 Å (High Temperatures-High Pressures 22, 453, 1990; COD 1510853). The relaxed volume is 2.4% smaller."], "notes_on_the_results": {"notes": ["Relaxed YB₂: space group P6/mmm, 3 atoms in the primitive cell, 11.83 Å³ per atom, 5.17 g/cm³", "Neighbours: Y has 12 B at 2.69 Å and 6 Y at 3.27 Å. B has 3 B at 1.89 Å and 6 Y at 2.69 Å.", "Formation energy: −0.650 eV per atom, from hcp Y (space group P6_3/mmc, ferromagnetic in the lowest state that our search found in HSEsol, unlike the real metal) and α-rhombohedral B (space group R-3m).", "Magnetism: no moments. No lower state with moments came from a search in r²SCAN.", "r²SCAN had relaxed the crystal to 12.15 Å³ per atom.", "Band gap (HSEsol): none, so it is a metal."]}, "run_times": {"this_calculation": ["r²SCAN single point, 6 runs (3 atoms): from 3 s (294 k-points, spin-polarised) to 8 s (6,800 k-points) on 4 vCPUs, summing to 23 s.", "r²SCAN relaxation, 2 runs (3 atoms): 4 s (1,210 k-points, 5 steps) and 7 s (6,800 k-points, 4 steps) on 4 vCPUs (AMD EPYC).", "HSEsol relaxation (3 atoms, 800 k-points, 6 steps): 69 s on 16 vCPUs (AMD EPYC).", "Together these used 21 vCPU-minutes."]}}